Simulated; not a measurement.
{"step": "(CH3)3CNH2* → CH3C(CH3)CH3* + NH2*", "face": "HfN(100)", "about": "Part of a network of reactions for the thermal atomic layer deposition of HfN on itself. The slab was cut from the crystal at rev-vdW-DF2's lattice (a = 4.529 Å), and is 6.9 Å thick, with its lowest 50% of atoms held and Hf and N outermost. In rev-vdW-DF2 it had the lowest surface energy of 6 endings with the film's own formula, of 6 low-index faces that aren't polar, each in its smallest cell. In rev-vdW-DF2's tests of this slab with Cl, CO and an adatom, a finer k-mesh than the energies' moved an energy of adsorption by up to 0.02 eV (1.1%), a wider cell (where the site was the same) by 0.01 eV (0.6%), and more held layers by 0.07 eV (3.0%), where the percentages are of those energies' mean size. Its low work function can bring the program's warning of density in the vacuum, but 7.5 Å more vacuum moved the energies of NH₃, NH₂ and Br by at most 0.001 eV (0.1% of their binding). Vibrations are taken on a rigid slab, so by the reduced mass the stretch of a bond to one of its N, other than H's, can be a quarter or more too low.", "method": "Plane-wave PAW DFT in our DFT code. rev-vdW-DF2 made the structures and vibrations, from starts that learned potentials proposed, and r²SCAN+rVV10, optB88-vdW and RPBE are single points on those structures. optB88-vdW is close kin to rev-vdW-DF2, so their agreement shows little, and RPBE has no dispersion, so it binds large fragments too weakly. A star marks what is adsorbed. Each fragment is alone in its cell on a clean face, where a film that grows is crowded and rough. Energies are electronic, with no zero-point energy unless they say so. The slab is Hf40N40, with its lowest 40 atoms held, in a cell of 1.03 nm² by 25 Å, with a dipole correction. Its k-mesh is 2×2 shifted for structures and 3×3 for energies, which are extrapolated from a Gaussian smearing of 0.2 eV. Each energy had a search for lower electronic states. rev-vdW-DF2's also tested for a magnet, and the other methods have spin only where it found one. Wavenumbers are with the slab held still, so by the reduced mass the stretch of a bond to one of its atoms is too low, by up to about half where that atom is much the lighter. Reactants and products are each at their lowest found, and apart, from runs that aren't among those timed here. Free molecules and solids were relaxed in rev-vdW-DF2 too, in cells and meshes of their own, and each method has one cutoff for them and the slab. Atoms count as bonded within 1.22 times the sum of their covalent radii plus 0.1 Å, and hollows of different stacking aren't told apart.", "search": "The learned potential PET-MAD began 18 scans and 40 guesses with the bonds half made, and refined the lowest, which it also tried at 24 other places. Another learned potential climbed from 32 copies of the lowest tops. DFT tried 3 of the lowest paths, and a lower one may exist. Moves between sites and conformers are taken to be faster than the step. One calculator jumped between all these structures, which is the likely cause of any warning on its trajectory's energy.", "known_errors": ["Against 15 barriers of small molecules on Ru, Rh, Ir and NiAl, derived from measurements (three are those of functionals that match molecular beams, one of them RPBE), the mean absolute error was 0.41 eV (46% of the mean size) in rev-vdW-DF2, 0.50 (55%) in r²SCAN+rVV10, 0.35 (39%) in optB88-vdW and 0.16 (18%) in RPBE. On average rev-vdW-DF2 put the 7 from the gas 0.56 eV (77%) too low, the 5 splittings on the surface 0.29 eV (31%) too low and the 3 recombinations 0.28 eV (22%) too high. In rev-vdW-DF2, 29 differences between them of over 0.2 eV (0.87 on average) were 58% off, and 86% had the right sign. So rev-vdW-DF2 missed our pass mark (0.2 eV and 25%, with differences under 50% off and 85% right in sign). RPBE met it. Trends between faces are barely tested. No measured case had a halogen, a precursor or a large ligand, or was on Mo or a silicide.", "A random 162 steps were searched again on PET-MAD alone, about three times as hard and from another seed. In rev-vdW-DF2 its top was over 0.1 eV lower (about 14% of a typical barrier) in 24, and that much higher in 11. Only 10 of the lower ones were converged saddles that lead to the products, and those were at most 0.5 eV lower.", "As a test of the program alone, VASP made r²SCAN+rVV10 single points on the same structures for 1099 steps of smaller fragments without spin. Its barriers differed from our DFT code's by a mean 0.004 eV (0.6% of their mean size), and by at most 0.03."], "outcome": "The top is a saddle that was converged on DFT's forces, with a negative curvature along its mode. DFT relaxations from its two sides gave the structures before and after it. Those could stop at 0.05 eV/Å, so either may be a shelf and no true minimum.", "top_above_the_reactants_eV": {"rev-vdW-DF2": 1.32, "r²SCAN+rVV10": 1.2, "optB88-vdW": 1.23, "RPBE": 1.32, "range": "0.12 eV, 9% of their mean size (0.12 eV without RPBE)"}, "top_above_the_free_molecule_eV": {"rev-vdW-DF2": 0.05, "r²SCAN+rVV10": -0.25, "optB88-vdW": -0.17, "RPBE": 1.03, "range": "1.28 eV, 341% of their mean size (0.30 eV without RPBE)", "signs": "differ"}, "reaction_energy_eV": {"rev-vdW-DF2": -0.75, "r²SCAN+rVV10": -1.1, "optB88-vdW": -0.92, "RPBE": -0.69, "range": "0.41 eV, 47% of their mean size (0.35 eV without RPBE)", "signs": "agree"}, "rates": {"about": "By transition-state theory, at kT/h over the highest in free energy of the top and the two sides, with no tunnelling, diffusion or count of equivalent paths. Where two fragments meet, a constant is per site, and is to be multiplied by both coverages. The adsorbate's atoms vibrate harmonically on a rigid slab, with imaginary modes and those under 50 cm⁻¹ raised to that, which understates the entropy of what is loosely bound.", "°C": [200, 300, 400], "forward": {"rev-vdW-DF2_zero_point_change_to_the_top_eV": -0.2, "rev-vdW-DF2_prefactor_over_the_top_at_300_°C_per_s": "9.2e+12", "log10_rate_constant_per_s": {"rev-vdW-DF2": [1.0, 3.2, 4.7], "r²SCAN+rVV10": [2.2, 4.2, 5.6], "optB88-vdW": [1.9, 3.9, 5.4], "RPBE": [0.9, 3.1, 4.7], "range": [1.3, 1.1, 0.9], "range_without_RPBE": [1.2, 1.0, 0.9]}}, "backward": {"rev-vdW-DF2_zero_point_change_to_the_top_eV": -0.05, "rev-vdW-DF2_prefactor_over_the_top_at_300_°C_per_s": "2.0e+13", "log10_rate_constant_per_s": {"rev-vdW-DF2": [-8.3, -4.5, -1.8], "r²SCAN+rVV10": [-10.7, -6.5, -3.5], "optB88-vdW": [-9.1, -5.1, -2.4], "RPBE": [-7.6, -3.9, -1.3], "range": [3.1, 2.6, 2.2], "range_without_RPBE": [2.4, 2.0, 1.7]}}, "from_the_gas": {"about": "Of an ideal gas that is trapped at every collision, and then either leaves or takes this step, on 15 sites a nm².", "collisions_per_site_and_s_at_10_Pa": [9400.0, 8600.0, 7900.0], "log10_chance_per_collision": {"rev-vdW-DF2": [-3.2, -3.2, -3.2], "r²SCAN+rVV10": [-0.3, -0.7, -1.0], "optB88-vdW": [-1.0, -1.3, -1.6], "RPBE": [-13.7, -11.9, -10.5], "range": [13.4, 11.2, 9.5], "range_without_RPBE": [2.9, 2.5, 2.2]}}}, "in_rev-vdW-DF2": {"apart": {"(CH3)3CNH2*": "N to 1 Hf", "CH3C(CH3)CH3*": "C to 1 Hf", "NH2*": "N to 2 Hf"}, "along_the_path": {"before": {"eV_against_the_top_on_the_structures_mesh": -1.3, "parting_C5–N14_Å": 1.5, "bonded": "N to 1 Hf"}, "top": {"eV_against_the_top_on_the_structures_mesh": 0.0, "parting_C5–N14_Å": 2.26, "bonded": "N to 1 Hf"}, "after": {"eV_against_the_top_on_the_structures_mesh": -0.56, "parting_C5–N14_Å": 4.58, "bonded": "H to 1 Hf (×2); N to 1 Hf"}}, "at_the_top": {"bonds_to_the_slab_Å": {"N14–Hf(s)": [2.17]}, "own_bonds_Å": {"C1–C5": 1.49, "C5–C6": 1.5, "C5–C10": 1.48}, "bader_charge_e": -0.57, "bader_charges_e": {"C1": -0.03, "C5": 0.06, "C6": 0.04, "C10": 0.03, "N14": -1.11}, "work_function_eV": {"clean": 2.87, "with_it": 2.59}, "d_band_centre_of_the_bonded_atoms_when_clean_eV": 1.44, "moment_of_the_cell_μB": 0.43, "largest_move_of_a_slab_atom_Å": 0.2, "wavenumbers_cm-1": "246i 49 73 85 122 131 167 198 224 253 268 362 392 413 449 454 646 676 767 924 934 958 975 988 1040 1232 1260 1298 1314 1353 1388 1397 1400 1426 1437 1476 1489 2511 2631 2839 2854 2859 2931 2940 2966 2993 3347 3434", "structure_Å": "C1 0.00 0.00 2.79; H2 0.55 -0.70 2.10; H3 -0.84 0.48 2.26; H4 -0.44 -0.68 3.54; C5 0.92 1.00 3.41; C6 1.46 0.65 4.76; H7 0.67 0.72 5.54; H8 2.27 1.33 5.06; H9 1.84 -0.38 4.79; C10 0.73 2.44 3.10; H11 0.91 3.09 3.98; H12 1.45 2.81 2.30; H13 -0.28 2.67 2.71; N14 2.81 0.59 2.23; H15 2.96 -0.30 2.71; H16 3.38 1.28 2.73; Hf(s) 2.81 0.64 0.06"}}, "notes": ["No barrier was sought between the gas and its adsorbed state."], "run_times": ["a search for a fragment's poses with the learned potential PET-MAD (96 atoms): 793 s on 16 vCPUs (Intel Xeon).", "a search for a step's saddles with the learned potential PET-MAD (96 atoms): 1,263 s on 16 vCPUs (AMD EPYC).", "rev-vdW-DF2 search for a saddle and its ends in our DFT code, with the learned potential PET-MAD choosing the steps (96 atoms): 2,411 s on 16 vCPUs (AMD EPYC).", "rev-vdW-DF2 relaxation of a slab in our DFT code (80 atoms): 41 s on 16 vCPUs (AMD EPYC).", "rev-vdW-DF2 single point on a slab in our DFT code, with a search for lower electronic states, 3 runs (80 to 96 atoms): 50 to 779 s each on 16 vCPUs (AMD EPYC, Intel Xeon).", "r²SCAN+rVV10 single point on a slab in our DFT code, with a search for lower electronic states, 2 runs (80 to 96 atoms): 185 to 497 s each on 16 vCPUs (AMD EPYC).", "optB88-vdW single point on a slab in our DFT code, with a search for lower electronic states, 2 runs (80 to 96 atoms): 68 to 1,079 s each on 16 vCPUs (AMD EPYC, Intel Xeon).", "RPBE single point on a slab in our DFT code, with a search for lower electronic states, 2 runs (80 to 96 atoms): 60 to 330 s each on 16 vCPUs (AMD EPYC).", "searches for saddles and their ends with a learned potential, and not DFT (96 atoms): 33 s on one shared H100.", "rev-vdW-DF2 force constants of an adsorbate by finite differences in our DFT code, 3 runs (96 atoms): 647 to 1,180 s each on 16 vCPUs (AMD EPYC, Intel Xeon)."]}